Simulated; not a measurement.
{"formula": "MgMnV2O6", "space_group": "Cm", "property": "magnetic ordering temperature, exchange couplings and magnons", "method": {"name": "r²SCAN+U (U = 1.7 eV on Mn and 1 eV on V) fit to collinear orders' energies, with a classical Monte Carlo", "program": "The DFT code and UppASD 6.0.2", "known_error": "On oxides and fluorides with a U it was mostly too low, and came within a quarter of the measured ordering temperature for 7 of 9 in our first test but only 1 of 11 in a second, where it gave 0.1 to 2 times the measured one, and it was far too high for a ferromagnetic iodide."}, "notes": ["These values belong to the calculated collinear order, which may well not be the real one, and another order would have others.", "The couplings are from the energies of collinear orders, with the relaxed crystal held. 23 runs were made, in cells of up to 20 atoms. The k-meshes have 40 to 72 points.", "The Curie–Weiss temperature is much rougher than an ordering temperature, and can have the wrong sign where couplings compete.", "A coupling's neighbours are the number of such pairs that an atom of its first site has, on average.", "With a U the couplings and magnons may still be too strong. Classical spins order too low, which can hide that in the temperature.", "An element's sites are numbered as they come in the structure.", "The remaining notes are on the crystal's structure and ground state.", "In our tests on oxides, the gap in r²SCAN with a U missed measured ones by 0.5 eV on average, and was about as often too wide as too narrow.", "r²SCAN+U can choose the wrong magnetic order, or give one to a crystal that really has none."], "caution": "Some of these results are doubtful; see the notes after them.", "values": {"neel_temperature_K": 59, "mean_field_temperature_K": 198, "curie_weiss_temperature_K": -22, "model_keeps_the_order": null, "magnon_bandwidth_meV": null, "mean_spins_with_what_they_induce_μB": {"Mn": 5.0, "V1": 1.0, "V2": 1.0}, "chief_couplings": [{"pair": "Mn–V1", "distance_Å": 3.05, "neighbours": 2, "spins": "half opposed", "J_meV": 1.7}, {"pair": "Mn–V1", "distance_Å": 3.63, "neighbours": 1, "spins": "parallel", "J_meV": 29.3}, {"pair": "Mn–V1", "distance_Å": 5.26, "neighbours": 2, "spins": "opposed", "J_meV": 0.14}, {"pair": "V1–V2", "distance_Å": 3.07, "neighbours": 1, "spins": "parallel", "J_meV": 5.7}, {"pair": "V1–V2", "distance_Å": 3.17, "neighbours": 2, "spins": "half opposed", "J_meV": 0.8}, {"pair": "V1–V2", "distance_Å": 4.89, "neighbours": 2, "spins": "opposed", "J_meV": 0.15}, {"pair": "Mn–V2", "distance_Å": 3.2, "neighbours": 1, "spins": "parallel", "J_meV": 3.3}, {"pair": "Mn–V2", "distance_Å": 3.75, "neighbours": 1, "spins": "parallel", "J_meV": 8.3}, {"pair": "Mn–V2", "distance_Å": 4.97, "neighbours": 2, "spins": "opposed", "J_meV": 0.19}, {"pair": "Mn–V2", "distance_Å": 5.34, "neighbours": 2, "spins": "opposed", "J_meV": 0.18}, {"pair": "Mn–Mn", "distance_Å": 3.8, "neighbours": 2, "spins": "opposed", "J_meV": -11.0}, {"pair": "Mn–Mn", "distance_Å": 5.18, "neighbours": 4, "spins": "half opposed", "J_meV": -0.49}, {"pair": "V1–V1", "distance_Å": 3.8, "neighbours": 2, "spins": "opposed", "J_meV": -7.3}, {"pair": "V1–V1", "distance_Å": 5.18, "neighbours": 4, "spins": "half opposed", "J_meV": 0.28}, {"pair": "V2–V2", "distance_Å": 3.8, "neighbours": 2, "spins": "opposed", "J_meV": -6.7}, {"pair": "V2–V2", "distance_Å": 5.18, "neighbours": 4, "spins": "half opposed", "J_meV": 0.23}]}, "structure": {"cell": {"a": 9.626, "b": 3.805, "c": 6.861, "beta": 88.57}, "sites": [["Mg", "2a", 0, 0, 0], ["Mn", "2a", 0.3959, 0, 0.297], ["V", "2a", 0.0609, 0, 0.5507], ["V", "2a", 0.3392, 0, 0.7582], ["O", "2a", 0.1671, 0, 0.832], ["O", "2a", 0.2351, 0, 0.4854], ["O", "2a", 0.4311, 0, 0.9991], ["O", "2a", 0.5095, 0, 0.5706], ["O", "2a", 0.893, 0, 0.7391], ["O", "2a", 0.9829, 0, 0.2965]], "relaxed_in": "r²SCAN+U (U = 1.7 eV on Mn and 1 eV on V)", "starting_structure": "a calculated one from the Materials Project"}, "ground_state": {"method": "r²SCAN+U", "program": "dft", "energy_above_hull_meV_per_atom": 82, "magnetic_order": "antiferromagnetic"}, "notes_on_the_results": {"notes": ["They are fitted to E = −Σ J e·e over pairs of unit vectors, so a positive J favours parallel spins. There are 16 couplings, out to 5.3 Å, which take in those of longer bonds. The fit misses the energies by 0.12 meV per spin, where those energies span 44 meV per spin.", "All of one atom's couplings add up to: Mn +61.9, V1 +49.0, V2 +29.7 meV. In such a sum each counts as positive where it favours this order. In the model, parallel spins lie 14 meV per spin above this order, with the structure held.", "Cooled in UppASD, the model ends in a spiral or canted state, 0.04 meV per spin below this order. That gain is 0.1% of the cooled state's energy. In that state the Mn–V1 pairs at 3.05 Å that are opposed in this order have a mean cosine of −0.29, and the Mn–V1 pairs at 3.05 Å that are parallel in this order have a mean cosine of +0.41. The gain is under twice what the fit misses its own energies by, so it doesn't show which state is really lower.", "In a classical Monte Carlo (UppASD) the cooled state orders at 59 K, against 198 K in mean field. That state isn't the collinear order that was calculated, but is nearly level with it and has no net moment either, so its temperatures are taken for the crystal's. In one direction its order has next to no stiffness, since its layers or chains are hardly coupled or since couplings cancel, and a lone layer or chain of such spins never quite orders. So the Monte Carlo's figure is only an estimate: the temperature at which the order spreads across the finite sample that was simulated, or across one of its layers. Whether and where the real crystal orders would depend on its anisotropy and on quantum fluctuations, which are left out.", "With the same couplings, quantum spins that all had one S would have mean-field and Curie–Weiss temperatures (S + 1)/S times as large as these classical ones. But the model's moments differ in size, and if the real spins do too, no such factor holds.", "The remaining notes are on the crystal's structure and ground state.", "Another structure of this formula, one from the Materials Project in space group Cm too but with its atoms arranged differently, lies 26 meV per atom below the crystal."]}, "run_times": {"this_property": ["r²SCAN+U single point, 11 runs (20 atoms, 45 k-points, spin-polarised): 12 to 20 s each on 16 vCPUs (AMD EPYC), summing to 2.9 min.", "r²SCAN+U single point, 12 runs (spin-polarised): from 15 s (10 atoms, 72 k-points) to 34 s (20 atoms, 40 k-points) on 4 vCPUs (AMD EPYC), summing to 4.8 min.", "UppASD, classical Heisenberg Monte Carlo temperature scan with the model's ground state and spin waves (6 spins and 50 couplings per cell, supercells of some thousands of spins): 2.2 min on 16 vCPUs (AMD EPYC).", "Together these used 1.7 vCPU-hours."]}}